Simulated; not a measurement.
{"formula": "ScRhIn2", "space_group": "I4/mmm", "property": "Bader charges", "method": {"name": "r²SCAN, with Bader's analysis of the density", "program": "our DFT code", "known_error": "In our tests on over 100 crystals, our DFT code's and VASP's mean charges of an element differed by 0.01 e in the median, and by about 0.3 e at most, in perchlorates, where our DFT code's match a calculation with all the electrons."}, "notes": ["Sites are numbered by element in the order of the structure's list, and are given only where an element's atoms differ by 0.05 e or more.", "A Bader charge is not an oxidation state: in a salt it's usually smaller, and in an alloy it also counts how the atoms share the space.", "Our own script averages the atoms' charges, and gives any maximum of the density on a bond between two like atoms of a non-metal or metalloid to those atoms.", "Electrons between the atoms, as in an electride, count as an atom's unless the density has a maximum there."], "values": {"mean_charges_e": {"Sc": 1.52, "Rh": -1.11, "In": -0.2}, "charges_of_unlike_sites_e": {"In1": -0.42, "In2": 0.01}, "mean_basin_volumes_Å3": {"Sc": 11.5, "Rh": 20.7, "In": 23.2}}, "structure": {"cell": {"a": 4.381, "c": 16.409}, "sites": [["Sc", "4e", 0, 0, 0.1438], ["Rh", "4d", 0, 0.5, 0.25], ["In", "4c", 0, 0.5, 0], ["In", "4e", 0, 0, 0.352]], "relaxed_in": "r²SCAN", "starting_structure": "a calculated one from the Alexandria database"}, "ground_state": {"method": "r²SCAN", "program": "our DFT code", "energy_above_hull_meV_per_atom": 44, "magnetic_order": "none"}, "run_times": {"this_property": ["Our DFT code, r²SCAN single point with Bader charges (8 atoms, 512 k-points): 20 s on 4 vCPUs (AMD EPYC)."]}}